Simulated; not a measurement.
{"formula": "YbB4O7", "space_group": "Pmn2_1", "property": "effective masses", "method": {"name": "r²SCAN without spin–orbit coupling or phonons, as the bare bands' conductivity masses, averaged over each edge's carriers at 300 K", "program": "The DFT code and BoltzTraP2 26.3.1"}, "notes": ["A carrier's mass is the harmonic mean over directions.", "The distance to the next band is the least at one k-point, among the states within 0.1 eV of the edge.", "Spin–orbit coupling on its heavy atoms can change the masses markedly.", "Values are capped at 50 mₑ. A heavier mass is only rough, and the interpolation's noise can make it far too light.", "r²SCAN puts ytterbium's filled 4f states too high, so the holes here may be theirs where a real crystal's aren't.", "The remaining notes are on the crystal's structure and ground state.", "r²SCAN binds trivalent Yb too weakly, by about 0.6 eV for each Yb atom beyond its usual error, and divalent YbCl₂ by 0.4, in our tests against measurement.", "r²SCAN puts ytterbium's filled 4f states too high, so the real gap may be much wider than r²SCAN's.", "With spin–orbit coupling a gap in r²SCAN is usually too narrow, so it needn't be nearer the real one than the gap without."], "caution": "Some of these results are doubtful; see the notes after them.", "structure": {"cell": {"a": 10.601, "b": 4.377, "c": 4.199}, "sites": [["Yb", "2a", 0, 0.2024, 0], ["B", "4b", 0.1207, 0.6734, 0.4838], ["B", "4b", 0.2492, 0.822, 0.0067], ["O", "2a", 0, 0.782, 0.5935], ["O", "4b", 0.1339, 0.723, 0.1438], ["O", "4b", 0.1384, 0.353, 0.56], ["O", "4b", 0.2248, 0.8636, 0.6478]], "relaxed_in": "r²SCAN", "starting_structure": "a calculated one from the Alexandria database"}, "values": {"electron_mass_mₑ": 0.68, "electron_masses_by_direction_mₑ": {"along a": 0.64, "along c": 0.68, "along b": 0.74}, "electron_density_of_states_mass_mₑ": 0.66, "effective_density_of_conduction_states_at_300_K_per_cm3": 1.3e+19, "conduction_bottom_at": "Γ", "distance_to_the_next_conduction_band_eV": 0.59, "hole_mass_mₑ": "over 50", "hole_masses_by_direction_mₑ": {"along c": "over 50", "along b": "over 50", "along a": "over 50"}, "hole_density_of_states_mass_mₑ": "over 50", "valence_top_at": "Γ", "distance_to_the_next_valence_band_eV": 0.0}, "ground_state": {"method": "r²SCAN", "program": "dft", "energy_above_hull_meV_per_atom": 0, "magnetic_order": "none"}, "notes_on_the_results": {"notes": ["Holes, whose edge lies at Γ: 630 mₑ along c, 670 along b and 2600 along a, with a harmonic mean of 870. Their density-of-states mass, with all bands and valleys, is 140 mₑ. At the edge's own wavevector, the next band lies 0.01 eV lower. Among the states within 0.1 eV of the edge, that vertical distance falls to zero.", "The gap of these bands, 2.29 eV, is well under HSE06's, 4.94, so their edges may be other states than the real ones, or have other shapes."], "on_the_method": {"known_error": "We have no test on bands as narrow as its holes', whose masses depend strongly on the functional, and whose real carriers often hop as small polarons."}}, "run_times": {"this_property": ["r²SCAN single point with band energies, 5 runs (24 atoms, 60 k-points): from 12 s (bands at 119 k-points) to 62 s (bands at 320 k-points) on 16 vCPUs, summing to 2.5 min.", "r²SCAN single point with band energies (24 atoms, 60 k-points, bands at 1 k-point): 20 s on 4 vCPUs (Intel Xeon).", "BoltzTraP2, band interpolation and Boltzmann transport (24 atoms, 16 bands, 230 irreducible k-points): 9 s on 4 vCPUs (AMD EPYC).", "Together these used 42 vCPU-minutes."]}}